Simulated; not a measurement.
{"material": "amorphous SiO₂/largely crystalline HfO₂ with an oxide layer of 50% Al and 50% La", "family": "dipole layers between amorphous silica and largely crystalline hafnia", "design": {"dopant": "Al", "codopant": "La", "share": 50}, "added_cations_1e14_per_cm2": {"Al": 3.63, "La": 3.63}, "method": "Learned potentials made this structure. NEP89 quenched the two films, and PET-MAD relaxed them, and then, with every mass set to 25 u, melted the middle of the stack at 5000 K, held it at 3200 K for 4.5 ps, cooled it to 1400 K in 9 ps and then to 100 K, and relaxed it. r²SCAN at 500 eV (PAW, Γ point, dipole correction) then relaxed it for up to 12 steps, towards 0.12 eV/Å. Atoms tagged 0 stayed where the potentials put them, and those tagged 2 moved as one body. The undoped stacks' and crystalline oxides' values were calculated beforehand in the DFT code, with the same PAW files. A threshold shift is the vacuum step of a blank, which is the same stack with a layer of HfO₂, less this stack's.", "check_against_measurements": "This method missed its check: for six elements, differences between mean shifts were 0.32 V off, where 0.25 was allowed and predicting no change gives 0.44. That supports a large change's direction, and not its size. The other quantities are unchecked. Measured with Al alone, in other stacks: +40 mV for each 10¹⁴/cm² (Suarez-Segovia et al., IEEE Electron Device Letters), and +0.12 V for 0.56 nm of its oxide (Zheng et al., IEEE Transactions on Electron Devices, 2022).", "limits": "There is no silicon channel, gate metal or fixed charge, and the layer was put at the interface by hand. The potentials have no explicit long-range electrostatics. PET-MAD's energies favour large dipoles more than r²SCAN's do, so it probably exaggerates differences between layers. The slab's free faces can set its gap. The melt's height is fixed by an assumed volume for each oxide, which the added thickness mostly repeats.", "note": "This is one small glass. Its step scatters from glass to glass by 0.6 to 1.2 V, depending on the layer, so only the mean of many is a prediction. A state's shares are as the DFT code divides it among the atoms, and another division would give other shares.", "zero_of_the_shifts": "The blank only adds HfO₂ to HfO₂, which should shift nothing, yet its vacuum step lies 0.26 ± 0.05 V from that of the stack with no layer, for an unknown cause. So the zero of these shifts is unsure by about that much, and those from the blank were mostly more negative than the measured ones.", "threshold_shift_of_all_cells_V": {"mean": -0.405, "standard_error": 0.08, "cells": 128, "mean_from_the_stack_with_no_layer": -0.14}, "r2SCAN": {"vacuum_step_hafnia_less_silica_eV": -1.443, "slab_gap_eV": 3.405, "highest_filled_state_shares": {"O": 0.94, "Si": 0.04, "Hf": 0.0, "La": 0.01, "Al": 0.01}, "lowest_empty_state_shares": {"O": 0.04, "Si": 0.0, "Hf": 0.01, "La": 0.94, "Al": 0.0}, "threshold_shift_V": 0.147, "largest_force_left_eV_per_angstrom": 2.595, "dopants": {"Al": {"effective_coordination_number": 4.21, "oxygen_bond_angstrom": 1.798, "share_of_its_oxygens_on_Si": 0.4, "share_of_its_oxygens_on_Hf": 0.47}, "La": {"effective_coordination_number": 5.4, "oxygen_bond_angstrom": 2.465, "share_of_its_oxygens_on_Si": 0.48, "share_of_its_oxygens_on_Hf": 0.52}}, "Si_O_Si_bridges": 42, "oxygens_on_one_Si": 12, "O_O_bonds": 0}, "structure_from_the_learned_potentials": {"cell_angstrom": [10.5, 10.5, 29.0], "elements": "O O Si O O O O Si O O O Si O O O Si O Si Si O O O O O O O Si O Si Si O O O Si O O Si O Si O Si O O O O Si O O Si O Si O O O O Si O O Si O O Si Si O O Si Si O Si Si O O O O Hf O O O O O O O O O Hf Hf O Hf Hf O O Hf O Hf O O O Hf O Hf Hf O O O O O O Hf Hf O O O Hf Hf O O Hf O Hf O O Hf O O O Hf O O O O Hf Hf O Hf O O O Hf O O O O Hf Hf La O La O Al La Al O O O O Al O O O O Al La O O", "tags": "10001001100001100100101100100110101011111001100111110011100001001111001122121112221222121112211211212121222122111212121122221221111222112111212111111111111111111111", "positions_angstrom": [[6.428, 9.048, 9.936], [10.329, 9.98, 5.476], [3.38, 1.358, 6.18], [6.757, 5.049, 8.373], [0.599, 9.149, 10.015], [6.169, 8.656, 5.676], [4.841, 9.188, 7.859], [3.401, 9.822, 12.044], [3.607, 1.638, 18.393], [3.032, 5.545, 5.251], [8.821, 7.913, 5.552], [7.364, 7.682, 6.22], [7.902, 3.769, 6.404], [8.402, 7.412, 10.375], [2.993, 2.18, 10.312], [0.332, 0.782, 6.295], [10.494, 8.426, 7.585], [4.143, 2.094, 9.17], [10.331, 9.633, 8.674], [9.469, 2.91, 8.401], [6.7, 3.37, 10.679], [4.723, 3.605, 9.001], [7.543, 5.677, 12.132], [5.188, 0.87, 9.484], [10.488, 4.592, 6.696], [1.016, 7.548, 5.286], [10.12, 3.708, 9.672], [3.54, 8.05, 5.914], [9.413, 3.357, 6.84], [6.029, 6.253, 12.07], [8.667, 2.705, 12.531], [0.295, 0.471, 7.898], [0.078, 2.712, 10.773], [10.304, 8.426, 5.954], [3.63, 8.942, 13.378], [1.853, 0.997, 5.859], [0.293, 9.59, 11.542], [6.012, 7.776, 12.583], [4.938, 3.89, 13.528], [5.113, 5.498, 13.248], [3.015, 2.174, 11.921], [9.912, 2.078, 5.972], [6.963, 6.157, 5.916], [6.277, 3.063, 13.307], [0.893, 4.617, 9.164], [3.625, 4.202, 6.018], [1.872, 6.428, 7.417], [1.763, 9.902, 12.127], [7.774, 8.431, 9.263], [5.497, 5.725, 10.6], [5.967, 4.43, 9.68], [3.863, 0.847, 12.354], [3.558, 1.579, 7.786], [3.666, 2.724, 5.328], [4.647, 3.572, 15.139], [5.049, 9.752, 9.408], [2.385, 1.051, 15.429], [4.324, 0.111, 5.712], [2.386, 6.914, 5.933], [5.187, 4.408, 6.385], [7.48, 7.823, 7.819], [8.805, 5.976, 11.14], [4.714, 9.126, 6.257], [2.556, 3.998, 7.241], [9.729, 0.278, 11.565], [7.179, 2.518, 12.021], [4.659, 4.843, 16.201], [3.782, 3.459, 12.522], [6.7, 4.818, 6.762], [1.29, 4.928, 7.653], [10.16, 8.654, 12.734], [8.76, 9.7, 9.085], [6.411, 5.766, 23.684], [1.161, 8.52, 21.924], [1.987, 1.311, 17.334], [1.153, 5.792, 21.732], [8.174, 5.258, 17.764], [6.81, 0.958, 11.863], [7.985, 2.849, 16.427], [4.665, 8.522, 21.912], [4.664, 0.547, 21.727], [6.411, 0.516, 23.68], [8.045, 10.115, 17.823], [2.909, 5.767, 23.678], [9.914, 9.64, 22.221], [8.159, 1.803, 23.317], [2.868, 4.494, 20.09], [8.16, 7.052, 23.314], [10.057, 8.987, 18.381], [1.34, 10.029, 17.823], [2.988, 8.526, 16.267], [4.661, 1.805, 23.311], [4.66, 3.27, 21.922], [2.884, 8.563, 18.291], [9.068, 2.465, 19.076], [9.911, 8.205, 23.749], [3.405, 5.801, 15.854], [8.119, 0.889, 19.62], [6.409, 8.207, 23.736], [4.674, 5.283, 19.516], [4.661, 7.057, 23.306], [7.122, 7.938, 16.587], [6.409, 2.957, 23.745], [4.785, 4.341, 17.709], [1.157, 3.268, 21.921], [9.908, 5.763, 23.684], [8.167, 8.517, 21.924], [7.966, 6.094, 15.896], [9.906, 4.387, 22.214], [9.908, 2.955, 23.742], [7.177, 10.274, 15.002], [0.432, 2.35, 16.947], [8.017, 5.809, 19.655], [2.907, 4.388, 22.214], [9.705, 10.08, 19.971], [2.914, 8.206, 23.735], [1.266, 5.378, 15.74], [9.914, 0.514, 23.693], [9.481, 3.592, 17.484], [3.131, 9.682, 19.993], [2.908, 2.956, 23.741], [2.914, 9.639, 22.21], [8.166, 0.541, 21.736], [4.662, 5.792, 21.728], [0.969, 7.637, 18.829], [1.159, 1.803, 23.313], [2.915, 0.515, 23.678], [6.321, 1.505, 18.803], [4.874, 9.448, 18.068], [6.497, 9.816, 20.12], [4.694, 0.463, 19.571], [6.411, 4.388, 22.216], [8.157, 3.263, 21.921], [1.158, 7.054, 23.313], [9.917, 5.022, 19.972], [6.479, 4.489, 20.121], [8.158, 5.791, 21.732], [1.322, 5.719, 19.514], [6.011, 5.66, 15.747], [9.834, 8.984, 16.313], [1.156, 0.545, 21.732], [0.962, 4.923, 17.722], [6.417, 9.64, 22.21], [6.66, 8.534, 18.545], [1.259, 9.428, 14.796], [8.525, 7.286, 14.403], [7.642, 9.656, 12.645], [6.084, 6.815, 19.257], [1.288, 2.118, 14.454], [6.269, 1.707, 16.421], [10.026, 7.043, 13.499], [1.591, 2.162, 12.666], [8.562, 7.696, 19.028], [3.317, 6.714, 18.915], [8.997, 4.837, 10.049], [10.185, 1.866, 12.273], [3.938, 9.349, 10.57], [9.7, 5.068, 15.724], [10.451, 1.069, 14.061], [10.076, 6.078, 12.089], [8.14, 9.359, 16.103], [4.736, 7.748, 14.893], [0.93, 6.983, 14.552], [1.61, 3.77, 14.832]]}, "structure_after_r2SCAN": {"cell_angstrom": [10.5, 10.5, 29.0], "elements": "O O Si O O O O Si O O O Si O O O Si O Si Si O O O O O O O Si O Si Si O O O Si O O Si O Si O Si O O O O Si O O Si O Si O O O O Si O O Si O O Si Si O O Si Si O Si Si O O O O Hf O O O O O O O O O Hf Hf O Hf Hf O O Hf O Hf O O O Hf O Hf Hf O O O O O O Hf Hf O O O Hf Hf O O Hf O Hf O O Hf O O O Hf O O O O Hf Hf O Hf O O O Hf O O O O Hf Hf La O La O Al La Al O O O O Al O O O O Al La O O", "tags": "10001001100001100100101100100110101011111001100111110011100001001111001122121112221222121112211211212121222122111212121122221221111222112111212111111111111111111111", "positions_angstrom": [[6.45, 9.077, 9.912], [10.329, 9.98, 5.476], [3.38, 1.358, 6.18], [6.757, 5.049, 8.373], [0.655, 9.208, 9.984], [6.169, 8.656, 5.676], [4.841, 9.188, 7.859], [3.503, 9.886, 11.98], [3.711, 2.146, 18.251], [3.032, 5.545, 5.251], [8.821, 7.913, 5.552], [7.364, 7.682, 6.22], [7.902, 3.769, 6.404], [8.378, 7.433, 10.405], [2.99, 2.14, 10.275], [0.332, 0.782, 6.295], [10.494, 8.426, 7.585], [4.156, 2.094, 9.158], [10.331, 9.633, 8.674], [9.469, 2.91, 8.401], [6.692, 3.452, 10.698], [4.723, 3.605, 9.001], [7.55, 5.697, 12.166], [5.242, 0.895, 9.437], [10.488, 4.592, 6.696], [1.016, 7.548, 5.286], [10.105, 3.76, 9.667], [3.54, 8.05, 5.914], [9.413, 3.357, 6.84], [6.034, 6.275, 12.025], [8.674, 2.845, 12.552], [0.295, 0.471, 7.898], [0.087, 2.864, 10.834], [10.304, 8.426, 5.954], [3.761, 9.039, 13.308], [1.853, 0.997, 5.859], [0.397, 9.728, 11.493], [6.059, 7.803, 12.508], [4.964, 3.921, 13.489], [5.126, 5.514, 13.165], [3.074, 2.193, 11.886], [9.912, 2.078, 5.972], [6.963, 6.157, 5.916], [6.326, 3.059, 13.35], [0.88, 4.656, 9.158], [3.625, 4.202, 6.018], [1.872, 6.428, 7.417], [1.871, 10.011, 12.066], [7.779, 8.416, 9.253], [5.522, 5.797, 10.54], [5.949, 4.461, 9.666], [3.986, 0.898, 12.291], [3.558, 1.579, 7.786], [3.666, 2.724, 5.328], [4.717, 3.684, 15.107], [5.075, 9.782, 9.37], [2.566, 1.43, 15.307], [4.324, 0.111, 5.712], [2.386, 6.914, 5.933], [5.187, 4.408, 6.385], [7.48, 7.823, 7.819], [8.824, 6.004, 11.186], [4.714, 9.126, 6.257], [2.556, 3.998, 7.241], [9.874, 0.448, 11.548], [7.216, 2.59, 11.996], [4.865, 5.018, 16.056], [3.916, 3.47, 12.384], [6.7, 4.818, 6.762], [1.29, 4.928, 7.653], [10.215, 8.767, 12.601], [8.772, 9.689, 9.128], [6.697, 6.308, 23.363], [1.447, 9.062, 21.603], [2.147, 1.795, 17.161], [1.439, 6.334, 21.412], [8.671, 5.91, 17.506], [6.887, 1.042, 11.769], [8.283, 4.027, 15.928], [4.951, 9.064, 21.591], [4.95, 1.089, 21.406], [6.698, 1.058, 23.359], [8.355, 10.436, 17.392], [3.195, 6.31, 23.357], [10.2, 10.182, 21.9], [8.446, 2.345, 22.996], [3.134, 4.997, 19.813], [8.446, 7.594, 22.993], [10.25, 9.414, 18.058], [1.536, 10.477, 17.541], [3.209, 8.822, 16.099], [4.947, 2.347, 22.99], [4.946, 3.813, 21.601], [3.086, 9.039, 18.088], [9.289, 2.832, 18.573], [10.197, 8.747, 23.428], [3.69, 6.087, 15.721], [8.349, 1.275, 19.269], [6.695, 8.749, 23.415], [4.946, 5.813, 19.257], [4.947, 7.599, 22.985], [7.247, 8.096, 16.308], [6.695, 3.499, 23.424], [4.971, 4.72, 17.605], [1.443, 3.81, 21.6], [10.194, 6.305, 23.363], [8.453, 9.059, 21.603], [8.19, 6.021, 15.638], [10.192, 4.929, 21.893], [10.194, 3.497, 23.421], [7.599, 10.317, 14.579], [0.655, 2.874, 16.457], [8.253, 6.374, 19.383], [3.194, 4.93, 21.893], [9.972, 10.6, 19.628], [3.2, 8.749, 23.414], [1.646, 5.757, 15.424], [10.2, 1.057, 23.372], [9.897, 4.197, 17.323], [3.417, 10.203, 19.72], [3.195, 3.498, 23.42], [3.2, 10.182, 21.889], [8.453, 1.083, 21.415], [4.948, 6.334, 21.408], [1.182, 8.1, 18.615], [1.445, 2.346, 22.992], [3.202, 1.058, 23.357], [6.621, 1.845, 18.225], [5.078, 9.891, 17.774], [6.785, 10.32, 19.789], [4.976, 0.983, 19.182], [6.697, 4.93, 21.895], [8.444, 3.806, 21.6], [1.444, 7.596, 22.992], [10.174, 5.411, 19.621], [6.776, 5.004, 19.814], [8.444, 6.333, 21.411], [1.606, 6.213, 19.237], [6.202, 5.765, 15.526], [10.163, 9.118, 16.035], [1.443, 1.087, 21.411], [1.253, 5.36, 17.442], [6.704, 10.182, 21.89], [6.907, 9.037, 18.129], [1.575, 9.75, 14.679], [8.698, 7.571, 14.324], [7.755, 9.644, 12.282], [6.351, 7.326, 18.967], [1.347, 2.516, 14.473], [7.356, 1.925, 15.721], [10.262, 7.213, 13.478], [1.684, 2.202, 12.664], [8.765, 8.24, 18.85], [3.539, 7.206, 18.699], [8.994, 4.902, 10.05], [10.233, 2.022, 12.338], [3.968, 9.372, 10.507], [10.124, 5.572, 15.299], [10.428, 1.526, 14.136], [10.079, 6.146, 12.139], [8.49, 9.092, 15.471], [5.022, 7.959, 14.826], [1.316, 7.356, 14.272], [1.937, 4.167, 14.471]]}, "run_times": ["melt and quench of 2 cells with the learned potential PET-MAD, 64 runs (164 atoms): 2,289 to 4,539 s each on 4 vCPUs (AMD EPYC, Intel Xeon).", "r²SCAN relaxation, 128 runs (164 atoms): 127 to 995 s each on 16 vCPUs (AMD EPYC, Intel Xeon).", "HSE06 single point, 4 runs (164 atoms): 463 to 758 s each on 16 vCPUs (AMD EPYC)."]}